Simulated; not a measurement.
{"formula": "TaVO5", "space_group": "C2/c", "property": "random alloy", "of": {"alloy": "(Ta1-xVx)2O5", "x": 0.5}, "method": {"name": "r²SCAN on a special quasirandom cell of 112 atoms, at 0 K and without the entropy of mixing; the gap is HSE06's without spin–orbit coupling, self-consistent on one k-point, plus what a dense mesh adds in the end members, and with degenerate band edges averaged", "program": "The DFT code, and icet 4.0 for the arrangement", "known_error": "In our tests on 25 oxides of early transition metals to which it gave 2 to 4 eV, HSE06 missed the measured gap, mostly an edge of absorption, by 0.4 eV on average, and was usually too wide."}, "notes": ["The formation energy is relative to bcc Ta, bcc V and O₂ molecules.", "The V₂O₅ on the hull lies 12 meV per atom below a measured form, which is in space group Pmmn (COD 2020756).", "Coordinates of k are in the reciprocal axes of the conventional cell."], "caution": "Some of these results are doubtful; see the notes after them.", "structure": {"cell": {"a": 12.387, "b": 4.768, "c": 5.447, "beta": 103.59}, "sites": [[{"Ta": 0.5, "V": 0.5}, "8f", 0.1405, 0.2439, 0.2527], ["O", "4e", 0, 0.1095, 0.25], ["O", "8f", 0.1098, 0.4438, 0.9801], ["O", "8f", 0.2039, 0.0673, 0.6312]], "relaxed_in": "r²SCAN", "starting_structure": "one between the relaxed Ta2O5 and V2O5, both begun in the structure of Ta2O5, which is a calculated one from the Open Quantum Materials Database"}, "values": {"band_gap_eV": 3.05, "band_gap_with_spin_orbit_eV": 3.04, "gap_type": null, "bowing_at_this_x_eV": null, "end_members_gaps_in_this_structure_eV": {"Ta2O5": 4.73, "V2O5": 2.64}, "mixing_energy_meV_per_atom": 18.6, "interaction_parameter_eV_per_shared_site": 0.26, "formation_energy_eV_per_atom": -2.741, "density_g_per_cm3": 6.63, "volume_Å3_per_atom": 11.17, "volume_above_vegards_law_percent": 0.9}, "ground_state": {"method": "r²SCAN", "program": "dft", "energy_above_hull_meV_per_atom": 93}, "notes_on_the_results": {"notes": ["The conduction bottom has only 31% of its weight near k = (0.78, 0.01, −0.27), unlike an end member's, so the gap counts as neither direct nor indirect. It may be narrower in a larger cell.", "The bowing has no value, since a band edge is unlike the end members'. Taken as they stand, the gaps would give 2.81 eV.", "That figure is of the gap from Γ to near k = (0.78, 0.01, −0.27), which is 4.82 eV in Ta2O5 and 2.69 in V2O5.", "Among measured and predicted phases the hull is of TaVO5 (Pnma), and lies 74 meV per atom below the end members in this structure, from which the mixing energy is taken.", "The structure is the supercell's average, in Ta2O5's symmetry, and the atoms lie up to 0.24 Å from its sites. A learned potential took the relaxation's first steps, and DFT finished it.", "The crystal lies 93 meV per atom above another structure of this formula, a measured one (COD 1001386) in space group Pnma. That structure has a formation energy of −2.834 eV per atom and 16.5 Å³ per atom, and is listed with 28 atoms in its primitive cell. On its own mesh of k-points, that structure's gap is 2.6 eV in r²SCAN."]}, "run_times": {"this_property": ["r²SCAN single point, 3 runs (14 atoms): from 3 s (48 k-points) to 30 s (240 k-points) on 4 vCPUs (Intel Xeon), summing to 59 s.", "r²SCAN relaxation (14 atoms, 60 k-points, 6 steps): 5 s on 16 vCPUs (Intel Xeon).", "r²SCAN single point with band energies, 2 runs (14 atoms, 60 k-points): 5 s (bands at 39 k-points) and 8 s (bands at 134 k-points) on 16 vCPUs (Intel Xeon).", "r²SCAN single point with band energies (14 atoms, 60 k-points, bands at 17 k-points): 3 s on one H100 GPU.", "r²SCAN+SOC single point with band energies (14 atoms, 48 k-points, bands at 12 k-points): 3 s on one H100 GPU.", "The learned potential PET-OMat, first guess at the structure, which DFT may not use (14 atoms): 11 s on 4 vCPUs (Intel Xeon).", "r²SCAN single point, 4 runs (14 atoms): from 7 s (64 k-points) to 15 s (280 k-points) on 4 vCPUs (AMD EPYC), summing to 45 s.", "r²SCAN relaxation (14 atoms, 64 k-points, 7 steps): 12 s on 4 vCPUs (AMD EPYC).", "r²SCAN relaxation (112 atoms, 2×2×2 k-mesh, 6 steps): 67 s on 16 vCPUs (AMD EPYC).", "r²SCAN single point with band energies, 2 runs: 8 s (14 atoms, 64 k-points, bands at 149 k-points) and 26 s (112 atoms, 1 k-point, bands at 10 k-points) on 16 vCPUs (AMD EPYC).", "r²SCAN single point with band energies, 4 runs (14 atoms): from 5 s (8 k-points, bands at 7 k-points) to 9 s (64 k-points, bands at 20 k-points) on 4 vCPUs (AMD EPYC), summing to 28 s.", "The learned potential PET-MAD, relaxations of the shaken end members, with the choice of their supercell (112 atoms): 50 s on 4 vCPUs (AMD EPYC).", "HSE06 single point with band energies, 4 runs (14 atoms, bands at 7 k-points): from 10 s (64 k-points) to 19 s (8 k-points) on 16 vCPUs (AMD EPYC), summing to 58 s.", "icet and the learned potential PET-MAD, search for a special quasirandom structure, and its relaxation to start DFT from (112 atoms): 91 s on 4 vCPUs (AMD EPYC).", "r²SCAN+SOC single point with band energies, 2 runs (14 atoms, 8 k-points, bands at 7 k-points): 12 to 13 s each on 4 vCPUs (AMD EPYC).", "HSE06 single point with unfolded bands (112 atoms, 1 k-point, bands at 7 k-points): 45 min on 16 vCPUs (AMD EPYC).", "Together these used 13 vCPU-hours and 5 s of an H100.", "Of these, the runs added for a random alloy's supercell (methods run: r²SCAN, a learned potential, HSE06, r²SCAN+SOC) used 13 vCPU-hours and 3 s of an H100.", "A calculation may also rest on runs that weren't added for it.", "Its runs, timed or not, include those on its pure end members."]}}